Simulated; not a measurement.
{"formula": "Ca2RuP4", "space_group": "Pbca", "property": "spin–orbit splittings at the band edges", "method": {"name": "r²SCAN with spin–orbit coupling", "program": "dft", "known_error": "In our tests on 11 semiconductors with no atom heavier than tellurium, r²SCAN's split-off energies were typically 5% under the measured ones (in Carrier and Wei, arXiv:cond-mat/0403409), while its gaps are usually too narrow, and its spin splittings have had only one test against measurement (Sakano et al., arXiv:1205.3005)."}, "notes": ["The bands, and so the gap, were made self-consistent with spin–orbit coupling, with no atom moved.", "The crystal has an inversion, which with time reversal keeps every level twofold, so no band's spins are split.", "Coordinates of k are in the reciprocal axes of the conventional cell."], "caution": "The crystal's structure or ground state is in some doubt; see the notes after the results.", "structure": {"cell": {"a": 5.973, "b": 5.978, "c": 15.155}, "sites": [["Ca", "8c", 0.0044, 0.2192, 0.3368], ["Ru", "4a", 0, 0, 0], ["P", "8c", 0.0041, 0.2208, 0.1434], ["P", "8c", 0.1338, 0.1322, 0.5197]], "relaxed_in": "r²SCAN", "starting_structure": "a calculated one from the Alexandria database"}, "values": {"r²SCAN_gap_without_the_coupling_eV": 0.47, "r²SCAN_gap_with_the_coupling_eV": 0.46, "valence_top_at": "Γ", "conduction_bottom_at": "near k = (0, 0.25, 0)", "valence_spin_splitting_meV": 0, "valence_spin_splitting_coefficient_α_eV_Å": 0, "conduction_spin_splitting_meV": 0, "conduction_spin_splitting_coefficient_α_eV_Å": 0}, "ground_state": {"method": "r²SCAN", "program": "dft", "energy_above_hull_meV_per_atom": 67, "magnetic_order": "none"}, "notes_on_the_results": {"notes": ["Without the coupling, the valence edge at Γ has three levels within 292 meV. With it, the second pair of levels there lies 119 meV lower than the first, and the third 307 meV lower. The closest fit to one threefold level has a split-off energy of 80 meV, with the reverse of the coupling's sign in p orbitals. That doesn't count as a value, since unrelated levels can fit an energy so far under their spread by chance.", "Without the coupling, the conduction edge isn't a threefold level that lies clear of the other bands, so it gets no split-off energy.", "The remaining notes are on the crystal's structure and ground state.", "In r²SCAN, a gap as narrow as this crystal's is often half the real one, or less."]}, "run_times": {"this_property": ["r²SCAN+SOC single point with band energies (28 atoms, 32 k-points, with a search for the band edges over many further k-points): 29 s on 16 vCPUs (AMD EPYC)."]}}